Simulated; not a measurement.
{"material": "amorphous Si₇₁Na₁₉Al₁₀ oxide", "family": "silicate glasses and oxynitrides", "design": {"base": "Si", "second": "Na", "second_percent": 19, "third": "Al", "third_percent": 10, "fourth": null, "fourth_percent": 0, "nitrogen": 0}, "nominal_atomic_percent": {"Al": 3.75, "Na": 7.13, "O": 62.48, "Si": 26.64}, "method": "One cell of this glass, which learned potentials quenched from the melt and DFT then relaxed. One cell's values scatter about the glass's. Springs kept the hot anions from pairing. So fast a quench leaves more disorder than a real glass has, and the composition may really crystallise or unmix. VASP then calculated the cells in r²SCAN+rVV10 at one k-point, without spin. A learned potential proposes how the ions follow a strain or a field, and directions in which it slides are pinned. That can leave one cell's modulus a fifth too high. The moduli are Voigt's averages, an upper bound. Neighbours are counted within 1.32 times the cation's usual distance to its three nearest anions, and their means are over the cations. The mean bond length averages each kind of bond's median. The formation energy is from the elements' crystals and molecules, with no correction. The electrons' responses are plain r²SCAN's. The spectrum is of independent electrons on a finer mesh, with the empty bands raised by HSE06's shift. Tauc's line is fitted where α is 30,000 to 200,000 per cm, and no gap is given where it ends well below the cells' lowest transitions. The index is at 633 nm, from ε∞ in a finite field, with that spectrum's dispersion.", "check_against_measurements": {"summary": "Against measurements on dense films and bulk glasses of oxides and oxynitrides, this method's mean error, and its root-mean-square error in a change, were: density 1% low and 5% (45 cases); Young's modulus 18% low and 21% (29 cases); index 1% high and 3% (34 cases); dielectric constant κ 3% low and 37% (76 cases); Tauc gap 13% low and 23% (31 cases, and 1 with no value). Over amorphous materials of all sorts, they were 1% high and 2% for 50 bond lengths, and 1% high and 13% for 53 coordination numbers. No formation energy or thermal conductivity was compared.", "properties": {"density": {"bar": "met", "least_change_taken_as_resolved": "12%"}, "Young's modulus": {"bar": "missed, with an error in a change of 21% (23% among films), against a bar of 11% and 64% for predicting no change", "least_change_taken_as_resolved": "26%"}, "refractive index": {"bar": "missed, with an error in a change of 4.1% among films, against a bar of 3.5% and 19% for predicting no change", "least_change_taken_as_resolved": "7%"}, "dielectric constant κ": {"bar": "missed, with an error in a change of 37% (45% among films), against a bar of 15% and 90% for predicting no change", "least_change_taken_as_resolved": "57%"}, "Tauc gap": {"bar": "missed, with an error in a change of 23%, against a bar of 9% and 39% for predicting no change", "least_change_taken_as_resolved": "26%"}, "mean bond length": {"bar": "missed, with an error in a change of 2.7% among films, against a bar of 2% and 22% for predicting no change", "least_change_taken_as_resolved": "4%"}, "mean coordination number": {"bar": "missed, with an error in a change of 13% (15% among films), against a bar of 10% and 69% for predicting no change", "least_change_taken_as_resolved": "17%"}}}, "atoms_in_the_cell": {"Al": 3, "Na": 7, "O": 62, "Si": 27}, "density_g_per_cm3": 2.169, "youngs_modulus_gpa": 44.892, "mean_coordination": 4.216, "mean_bond_length_angstrom": 1.839, "formation_energy_ev_per_atom": -2.91, "static_dielectric_constant": 4.934, "refractive_index": 1.448, "tauc_gap_ev": 6.79, "bulk_modulus_gpa": 21.342, "shear_modulus_gpa": 19.528, "electronic_dielectric_constant": 2.074, "hse06_gap_between_levels_at_gamma_ev": 5.437, "failures": [], "structure_from_the_learned_potential": {"cubic_cell_side_angstrom": 11.575, "positions_angstrom": {"Al": [[10.241, 7.76, 6.051], [5.985, 5.373, 2.45], [4.723, 1.647, 11.128]], "Na": [[7.041, 5.125, 6.698], [6.719, 4.31, 10.912], [7.417, 7.276, 9.815], [9.285, 10.905, 5.306], [3.772, 8.905, 3.729], [2.241, 7.391, 7.163], [4.927, 10.002, 0.433]], "O": [[4.189, 7.219, 8.652], [11.323, 8.178, 7.42], [4.966, 6.434, 3.379], [7.189, 1.525, 8.015], [1.263, 9.925, 0.458], [4.203, 9.8, 8.499], [4.59, 0.837, 7.961], [0.654, 5.16, 7.106], [11.383, 11.517, 10.446], [8.697, 8.652, 6.09], [9.776, 6.163, 6.575], [5.35, 3.152, 7.056], [10.562, 5.761, 9.16], [7.007, 6.25, 1.345], [1.575, 3.024, 2.614], [3.165, 7.334, 5.151], [10.302, 1.593, 6.018], [3.679, 4.818, 8.166], [11.118, 8.204, 4.647], [8.739, 11.476, 9.68], [7.821, 10.677, 7.342], [0.434, 5.367, 2.664], [11.148, 2.357, 0.964], [9.002, 8.635, 8.669], [11.131, 1.565, 3.46], [7.581, 1.847, 2.721], [9.037, 3.783, 1.797], [0.72, 2.568, 7.433], [3.35, 10.266, 2.068], [4.703, 5.197, 5.673], [9.806, 9.726, 3.033], [11.358, 5.953, 0.18], [8.907, 6.433, 11.162], [3.994, 0.156, 10.481], [9.222, 3.217, 4.327], [9.593, 6.409, 2.115], [8.251, 8.514, 1.202], [5.537, 2.518, 9.772], [2.777, 5.02, 3.859], [0.231, 3.545, 5.093], [9.965, 3.802, 7.483], [6.488, 8.419, 7.848], [6.205, 5.494, 8.977], [10.169, 10.101, 0.528], [9.78, 3.943, 10.9], [0.908, 10.013, 3.147], [6.021, 1.097, 0.636], [8.606, 1.738, 0.297], [0.047, 7.912, 2.029], [10.659, 10.6, 8.131], [2.734, 3.548, 6.166], [10.296, 1.605, 8.742], [4.12, 5.329, 10.672], [5.191, 4.356, 1.286], [3.552, 2.818, 0.034], [5.686, 8.536, 10.409], [7.937, 11.081, 1.626], [7.031, 4.395, 3.484], [2.597, 5.013, 1.207], [11.314, 8.915, 10.05], [1.372, 0.572, 1.771], [6.244, 11.089, 9.439]], "Si": [[10.624, 2.509, 4.665], [4.108, 4.169, 6.762], [7.469, 1.047, 1.291], [10.621, 9.013, 8.582], [5.154, 8.515, 8.94], [4.634, 11.242, 9.1], [0.555, 1.87, 2.172], [10.293, 0.118, 9.288], [9.684, 2.916, 0.594], [3.848, 4.353, 0.39], [3.866, 6.081, 4.511], [8.408, 6.901, 1.121], [10.693, 2.361, 7.423], [1.881, 4.612, 2.596], [11.182, 6.386, 1.754], [10.642, 5.286, 7.592], [11.494, 10.074, 11.205], [1.835, 10.58, 1.874], [5.638, 2.072, 8.235], [8.146, 3.34, 3.101], [11.277, 8.945, 3.247], [7.509, 0.058, 8.637], [9.013, 9.88, 1.602], [7.931, 9.042, 7.456], [4.635, 5.701, 9.176], [10.196, 5.514, 10.719], [1.175, 3.752, 6.414]]}}, "structure_relaxed_by_dft": {"cubic_cell_side_angstrom": 11.51, "positions_angstrom": {"Al": [[10.173, 7.688, 5.985], [5.936, 5.363, 2.426], [4.653, 1.644, 11.077]], "Na": [[7.032, 5.114, 6.569], [6.671, 4.308, 10.868], [7.364, 7.237, 9.761], [9.276, 10.851, 5.334], [3.658, 8.963, 3.807], [2.141, 7.33, 7.158], [4.917, 9.954, 0.417]], "O": [[4.126, 7.164, 8.582], [11.255, 8.076, 7.363], [4.931, 6.438, 3.35], [7.191, 1.523, 8.027], [1.3, 9.813, 0.463], [4.16, 9.75, 8.421], [4.59, 0.841, 7.897], [0.676, 5.117, 7.065], [11.375, 11.413, 10.384], [8.639, 8.588, 6.035], [9.712, 6.087, 6.492], [5.381, 3.146, 7.005], [10.513, 5.768, 9.088], [6.961, 6.179, 1.28], [1.575, 3.002, 2.596], [3.145, 7.326, 5.17], [10.25, 1.551, 5.981], [3.656, 4.748, 8.122], [11.085, 8.153, 4.616], [8.707, 11.352, 9.681], [7.779, 10.611, 7.324], [0.403, 5.328, 2.692], [11.087, 2.365, 0.91], [8.939, 8.538, 8.615], [11.04, 1.555, 3.402], [7.512, 1.882, 2.701], [9.009, 3.79, 1.794], [0.733, 2.521, 7.402], [3.393, 10.263, 2.059], [4.695, 5.192, 5.644], [9.791, 9.708, 3.018], [11.307, 5.905, 0.191], [8.885, 6.47, 11.092], [3.93, 0.162, 10.411], [9.166, 3.213, 4.33], [9.525, 6.391, 2.121], [8.158, 8.488, 1.249], [5.479, 2.525, 9.734], [2.756, 5.014, 3.865], [0.251, 3.498, 5.058], [9.919, 3.763, 7.463], [6.423, 8.359, 7.772], [6.169, 5.468, 8.924], [10.124, 9.993, 0.503], [9.692, 3.955, 10.806], [0.967, 9.953, 3.142], [5.95, 1.083, 0.64], [8.517, 1.771, 0.268], [0.062, 7.875, 2.004], [10.597, 10.499, 8.081], [2.754, 3.485, 6.112], [10.225, 1.56, 8.705], [4.077, 5.309, 10.619], [5.137, 4.313, 1.297], [3.468, 2.806, 0.04], [5.626, 8.478, 10.336], [7.921, 11.057, 1.615], [6.999, 4.427, 3.479], [2.561, 5.022, 1.217], [11.277, 8.804, 9.987], [1.343, 0.559, 1.709], [6.196, 11.025, 9.418]], "Si": [[10.564, 2.482, 4.635], [4.113, 4.134, 6.71], [7.408, 1.068, 1.28], [10.562, 8.911, 8.532], [5.095, 8.455, 8.861], [4.593, 11.183, 9.041], [0.545, 1.864, 2.125], [10.254, 0.077, 9.255], [9.617, 2.928, 0.564], [3.794, 4.335, 0.397], [3.845, 6.087, 4.499], [8.351, 6.883, 1.114], [10.638, 2.318, 7.393], [1.859, 4.594, 2.607], [11.114, 6.349, 1.758], [10.593, 5.249, 7.533], [11.469, 9.966, 11.139], [1.866, 10.528, 1.85], [5.64, 2.074, 8.201], [8.108, 3.358, 3.095], [11.25, 8.907, 3.227], [7.485, 0.042, 8.636], [8.975, 9.839, 1.597], [7.877, 8.973, 7.404], [4.595, 5.661, 9.122], [10.146, 5.516, 10.643], [1.196, 3.701, 6.379]]}}, "run_times": ["melt and quench on the learned potential PET-MAD-S 1.6, 6 runs (97 to 103 atoms): 6,560 to 7,535 s each on 4 vCPUs (AMD EPYC).", "r²SCAN+rVV10 relaxation in VASP, 6 runs (97 to 103 atoms): 389 to 2,500 s each on 16 vCPUs (AMD EPYC, Intel Xeon).", "r²SCAN response to a field in VASP, 4 runs (99 to 103 atoms): 1,101 to 1,928 s each on 16 vCPUs (AMD EPYC).", "r²SCAN response to a field in VASP (again, by damped steps, as the Born charges had missed their sum rule), 3 runs (99 to 101 atoms): 1,302 to 2,018 s each on 16 vCPUs (AMD EPYC, Intel Xeon).", "r²SCAN+rVV10 force constants in VASP, 4 runs (99 to 103 atoms): 802 to 1,785 s each on 16 vCPUs (AMD EPYC, Intel Xeon).", "r²SCAN+rVV10 elastic constants in VASP, 6 runs (97 to 103 atoms): 1,304 to 3,002 s each on 16 vCPUs (AMD EPYC, Intel Xeon).", "HSE06 levels in VASP, 4 runs (99 to 103 atoms): 136 to 194 s each on 16 vCPUs (AMD EPYC, Intel Xeon).", "r²SCAN optical spectrum in VASP, 4 runs (99 to 103 atoms): 485 to 840 s each on 16 vCPUs (AMD EPYC)."]}